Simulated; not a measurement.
{"formula": "Mo3S3Br", "space_group": "R-3", "property": "orbital make-up of the electronic states", "method": {"name": "r²SCAN, with Löwdin's projections of the states", "program": "our DFT code", "known_error": "In our tests on 61 crystals, our DFT code and VASP agreed within 0.05 eV on a centre and 1 point on a share nine times in ten, but another choice of orbitals often changes a share by 10 to 60% of itself, and typically moves a centre by 0.1 eV, or by 0.3 for an early metal's d and 0.7 for a metal's p."}, "notes": ["Our DFT code projects the states on free atoms' orbitals, made orthogonal by Löwdin's method, and our own script averages over energy, so counts and shares are approximate.", "A shell's centre is the mean energy of the middle 80% of its filled states, over all its element's atoms, and its marks are the means around their 10% and 90% points. Its count includes its share of the bonds, so a formally empty shell has one too.", "Energies are from the Fermi level, and states are counted down to −17 eV. A shell may have gaps between its marks, so its centre is a mean and needn't be a level. Weight in a distant band can pull a mark far out, and the centre too.", "Densities of states are of both spins, and are converged to about 5%, except beside narrow peaks and in dips. Those at the Fermi level are averaged over about 0.1 eV, so beside a steep edge they take in its tail.", "The rest of the states lies in shells that aren't named, such as most elements' outer s, or in no orbital, as between the atoms. Most metals' empty p shells aren't projected on, so their neighbours' counts and shares take in part of that weight.", "These states are calculated without spin–orbit coupling, which would split Br 4p."], "values": {"filled_shells": {"Mo 4d": {"electrons_per_atom": 5.2, "centre_eV": -2.75, "lower_mark_eV": -7.0, "upper_mark_eV": -0.4}, "S 3p": {"electrons_per_atom": 4.4, "centre_eV": -3.96, "lower_mark_eV": -5.9, "upper_mark_eV": -1.5}, "Br 4p": {"electrons_per_atom": 5.2, "centre_eV": -4.33, "lower_mark_eV": -5.9, "upper_mark_eV": -2.4}}, "states_at_the_fermi_level_per_eV_per_atom": 0.63, "mean_states_per_eV_per_atom_in_ranges_from_the_fermi_level": {"−1.5 to 0 eV": 0.72, "−0.3 to 0 eV": 0.81, "0 to 0.3 eV": 0.44, "0 to 1.5 eV": 0.094}, "shares_at_the_fermi_level_percent": {"Mo 4d": 67, "S 3p": 28, "Br 4p": 2, "the rest": 4}, "states_at_the_fermi_level_per_eV_per_atom_of_its_element": {"Mo 4d": 0.99, "S 3p": 0.41, "Br 4p": 0.067}}, "structure": {"cell": {"a": 9.606, "c": 10.452}, "sites": [["Mo", "18f", 0.0127, 0.1689, 0.3942], ["S", "18f", 0.0271, 0.3892, 0.2574], ["Br", "6c", 0, 0, 0.1901]], "relaxed_in": "r²SCAN", "starting_structure": "a measured one from the Crystallography Open Database"}, "ground_state": {"method": "r²SCAN", "program": "our DFT code", "energy_above_hull_meV_per_atom": 11, "magnetic_order": "none"}, "notes_on_the_results": {"notes": ["Within 1.5 eV of the Fermi level the density of states, per eV and atom and averaged over about 0.1 eV, is highest (1.16) at −1.45 eV. It stays above half of that from −1.58 to −1.27 eV, which reaches beyond those 1.5 eV. Unaveraged, it is under 0.002, as in a gap or a very light band, from about +0.42 to +1.52 eV."]}, "run_times": {"this_property": ["Our DFT code, r²SCAN single point with density of states (14 atoms, 6×6×6 k-mesh, 10×10×10 k-mesh for the density of states): 30 s on 16 vCPUs (AMD EPYC)."]}}